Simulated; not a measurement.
{"formula": "La3InS6", "space_group": "P2_12_12", "property": "electronic permittivity and Born charges", "method": {"name": "HSE06 perturbation theory, with the ions held, on the structure from r²SCAN", "program": "dft", "known_error": "In our tests of HSE06 on 19 crystals without moments, the electronic permittivity was typically 2% from the measured one, and at worst 35% too low."}, "notes": ["The indices and the reflectance, at normal incidence, hold well below the gap and above the vibrations, and the polarisability is by Clausius and Mossotti's relation. A single permittivity is a mean over directions, and the single index and the reflectance follow from the mean electronic permittivity. The principal indices are listed lowest first, and the birefringence is their spread.", "Tensors have x along a and y in the plane of a and b, and a Born tensor is that of the atom at its site's listed position, with a row for each direction of the field. An element's sites are numbered in the structure's order.", "The structure's stability wasn't tested in HSE06.", "The remaining notes are on the crystal's structure and ground state.", "The gap in r²SCAN is typically 20 to 30% too narrow, by our tests."], "caution": "Some of these results are doubtful; see the notes after them.", "values": {"electronic_permittivity": 6.58, "refractive_index": 2.57, "principal_refractive_indices": [2.543, 2.548, 2.605], "birefringence": 0.062, "reflectance_below_the_gap": 0.193, "electronic_polarisability_Å3_per_formula_unit": 37.8, "electronic_permittivity_tensor": [[6.49, 0, 0], [0, 6.79, 0], [0, 0, 6.47]], "born_charges_e": [{"site": "La1", "mean": 3.92, "tensor": [[3.58, 0.1, -0.02], [-0.08, 4.04, -0.02], [0.17, -0.03, 4.14]]}, {"site": "La2", "mean": 4.04, "tensor": [[4.27, 0.23, 0.02], [0.12, 4.02, -0.01], [-0.12, -0.04, 3.81]]}, {"site": "La3", "mean": 4.28, "tensor": [[4.33, -0.05, 0.08], [-0.01, 3.98, 0.05], [0.14, -0.04, 4.53]]}, {"site": "In1", "mean": 3.42, "tensor": [[3.28, -0.29, 0], [0, 4.03, 0], [0, 0, 2.96]]}, {"site": "In2", "mean": 3.65, "tensor": [[3.35, 0.21, 0], [0.05, 3.33, 0], [0, 0, 4.28]]}, {"site": "S1", "mean": -2.59, "tensor": [[-2.66, -0.1, 0], [0.03, -2.86, 0], [-0.03, 0.01, -2.24]]}, {"site": "S2", "mean": -2.62, "tensor": [[-3.08, 0.23, -0.33], [0.29, -2.22, 0.26], [-0.28, 0.21, -2.57]]}, {"site": "S3", "mean": -2.44, "tensor": [[-2.86, -0.02, 0.19], [-0.14, -2.34, 0.24], [0.22, 0.21, -2.12]]}, {"site": "S4", "mean": -2.71, "tensor": [[-2.43, 0.42, -0.02], [0.44, -2.44, 0.04], [0.04, 0.04, -3.25]]}, {"site": "S5", "mean": -2.75, "tensor": [[-2.44, -0.52, -0.03], [-0.4, -2.79, -0.03], [-0.04, 0.02, -3.02]]}, {"site": "S6", "mean": -2.66, "tensor": [[-2.02, 0.11, -0.01], [0.08, -3.06, 0.02], [-0.01, 0.07, -2.9]]}]}, "structure": {"cell": {"a": 14.012, "b": 17.003, "c": 4.09}, "sites": [["La", "4c", 0.0355, 0.2203, 0.2474], ["La", "4c", 0.1914, 0.6421, 0.2463], ["La", "4c", 0.2486, 0.3899, 0.2427], ["In", "2a", 0, 0, 0.9244], ["In", "2b", 0, 0.5, 0.7462], ["S", "4c", 0.0193, 0.3984, 0.2461], ["S", "4c", 0.103, 0.912, 0.2628], ["S", "4c", 0.1058, 0.1068, 0.7489], ["S", "4c", 0.114, 0.7432, 0.7476], ["S", "4c", 0.1767, 0.2823, 0.7447], ["S", "4c", 0.1861, 0.5168, 0.7459]], "relaxed_in": "r²SCAN", "starting_structure": "a measured one from the Crystallography Open Database"}, "ground_state": {"method": "r²SCAN", "program": "dft", "energy_above_hull_meV_per_atom": 0, "magnetic_order": "none"}, "notes_on_the_results": {"notes": ["Those differ slightly, which adds to the error of any difference between the runs, and can by itself fail a check.", "The field's k-mesh was a little too coarse. So HSE06's response is corrected by two thirds of the change that r²SCAN shows from that mesh to a converged one, since HSE06's electronic permittivity changed by about that share in our tests. Uncorrected, the mean electronic permittivity is 6.48.", "Where the gap without exact exchange is narrow or closed, as it is here, HSE06's electronic permittivity can be far off."]}, "run_times": {"this_property": ["HSE06 single point (40 atoms, 8 k-points): 61 s on 16 vCPUs (AMD EPYC).", "HSE06 DFPT permittivity and Born charges with their ground state (40 atoms, 8 k-points): 56 min on 32 vCPUs (AMD EPYC).", "r²SCAN DFPT permittivity and Born charges with their ground state (40 atoms, 8 k-points): 5.8 min on 16 vCPUs (AMD EPYC).", "r²SCAN DFPT permittivity and Born charges with their ground state (40 atoms, 28 k-points, further k-points of its own for the field's response): 2.8 min on 16 vCPUs (AMD EPYC).", "Together these used 32 vCPU-hours."]}}